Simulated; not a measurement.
{"formula": "TlZnInS3", "space_group": "P2_1/m", "property": "relaxed structure and formation energy", "method": {"name": "r²SCAN+rVV10", "program": "our DFT code"}, "notes": ["A learned potential took the relaxation's first steps, and DFT finished it. No distortion of lower symmetry was looked for, except any that an order of spins or orbitals brings, so the crystal may be unstable against one.", "The values with spin–orbit coupling rest on a further run, with no atom moved. All the others leave it out. In our tests on six compounds, our DFT code and VASP differed by 0.01 eV per atom on average in the coupling's effect on the formation energy.", "The hull is built from a list of measured and predicted phases of these elements, in the same method. Most of those were relaxed by a learned potential and then loosely by DFT, which in a few left the potential's cell as it was.", "Without spin–orbit coupling, which lowers free atoms of Tl, Pb, Bi and Po, the cohesive energy is too high.", "A label such as S1 counts that element's sites, in the structure's order.", "Our list of phases has no other structure of this formula, so none was compared.", "The gap in r²SCAN+rVV10 is typically 20 to 30% too narrow, by our tests."], "values": {"formation_energy_eV_per_atom": -0.725, "energy_above_hull_meV_per_atom": 75, "cohesive_energy_eV_per_atom": 3.38, "band_gap_eV": 1.75, "gap_is_direct": false, "least_direct_gap_eV": 2.12, "density_g_per_cm3": 5.57, "volume_Å3_per_atom": 23.87, "magnetic_order": "none", "formation_energy_with_spin_orbit_eV_per_atom": -0.698, "band_gap_with_spin_orbit_eV": 1.67, "least_direct_gap_with_spin_orbit_eV": 2.06, "dimensions_of_bonding": 3, "is_polar": false, "nearest_neighbours_Å": {"Zn–S": 2.31, "In–S": 2.59, "Tl–S": 3.13}, "neighbours": {"Tl": "7 S at 3.13 to 3.36 Å", "Zn": "4 S (1 at 2.31, 2 at 2.35 and 1 at 2.42 Å) and 2 Zn at 2.82 Å [ZnS₄ tetrahedron]", "In": "6 S (1 at 2.59, 4 at 2.62 and 1 at 2.97 Å)", "S1": "1 Zn at 2.31 Å, 2 In at 2.62 Å and 3 Tl (1 at 3.27 and 2 at 3.33 Å)", "S2": "3 In (1 at 2.59 and 2 at 2.62 Å) and 2 Tl at 3.13 Å", "S3": "3 Zn (2 at 2.35 and 1 at 2.42 Å), 1 In at 2.97 Å and 2 Tl at 3.36 Å"}, "shortest_distances_of_other_pairs_Å": {"Zn–In": 3.35, "In–In": 3.64, "Tl–Zn": 3.74, "Tl–Tl": 3.82}, "lowest_mixture_of_other_formulas": [{"formula": "TlInS2", "space_group": "P6_3/mmc", "share_of_atoms": 0.667, "formation_energy_eV_per_atom": -0.714, "structure_is_from": "the Materials Project"}, {"formula": "ZnS", "space_group": "F-43m", "share_of_atoms": 0.333, "formation_energy_eV_per_atom": -0.973, "structure_is_from": "the Materials Project"}], "energy_above_that_mixture_meV_per_atom": 75}, "structure": {"cell": {"a": 8.521, "b": 3.817, "c": 9.19, "beta": 106.61}, "sites": [["Tl", "2e", 0.2112, 0.25, 0.2379], ["Zn", "2e", 0.0825, 0.25, 0.6075], ["In", "2e", 0.6654, 0.25, 0.1265], ["S", "2e", 0.1228, 0.25, 0.8672], ["S", "2e", 0.5305, 0.25, 0.8359], ["S", "2e", 0.797, 0.25, 0.4632]], "relaxed_in": "r²SCAN+rVV10", "before_relaxation": {"source": "a calculated one from the Alexandria database", "space_group": "P2_1/m", "cell": {"a": 8.786, "b": 3.834, "c": 9.451, "beta": 105.69}, "sites": [["Tl", "2e", 0.2051, 0.25, 0.2382], ["Zn", "2e", 0.0887, 0.25, 0.6041], ["In", "2e", 0.6588, 0.25, 0.1199], ["S", "2e", 0.1339, 0.25, 0.8606], ["S", "2e", 0.5324, 0.25, 0.8374], ["S", "2e", 0.8053, 0.25, 0.4801]]}}, "notes_on_the_results": {"notes": ["Through its 7 S, Tl shares faces with 2 Tl, edges with 2 Tl, 3 Zn and 4 In, and corners with 3 Zn and 6 In. Through its 4 S, Zn shares edges with 3 Tl, 2 Zn and 2 In, and corners with 3 Tl, 2 Zn (Zn–S–Zn 109°) and 1 In. Through its 6 S, In shares edges with 4 Tl, 2 Zn and 4 In, and corners with 6 Tl and 1 Zn.", "The formation energy is relative to hcp Tl, hcp Zn, fcc In and orthorhombic S₈.", "No moments survive from a start with parallel spins.", "The band gap is indirect, from a point near k = (0.51, 0.12, −0.24) to a point near k = (0.5, 0.45, 0). The least direct gap lies at a point near k = (0.46, 0, −0.38). Here k is in the reciprocal axes of the conventional cell."], "on_the_method": {"known_error": "On compounds with a large volume per atom in our tests, it missed measured formation enthalpies by 0.06 eV per atom and volumes by 1.7% on average. Its competing phases and elements may have used any of our builds. Put on one zero, their energies agreed within 0.13 meV per atom in nine of ten, but about one magnetic run in fifty ended in another state."}}, "run_times": {"relaxation_and_ground_state": ["The learned potential PET-MAD, first guess at the structure, which DFT may not use (12 atoms): 17 s on 4 vCPUs (AMD EPYC).", "Our DFT code, r²SCAN+rVV10 single point, 2 runs (12 atoms): 6 s (30 k-points) and 20 s (36 k-points, spin-polarised) on 4 vCPUs.", "Our DFT code, r²SCAN+rVV10 relaxation, 2 runs (12 atoms): 5 s (36 k-points, 7 steps) and 15 s (144 k-points, 2 steps) on 16 vCPUs.", "Our DFT code, r²SCAN+rVV10 single point with band energies, 3 runs (12 atoms, 36 k-points): from 5 s (bands at 90 k-points) to 5 s (bands at 71 k-points) on 16 vCPUs (AMD EPYC), summing to 15 s.", "Our DFT code, r²SCAN+rVV10 single point with band energies (12 atoms, 36 k-points, bands at 27 k-points): 9 s on 4 vCPUs (AMD EPYC).", "Our DFT code, r²SCAN+rVV10+SOC single point with band energies (12 atoms, 30 k-points, bands at 16 k-points): 6 s on 16 vCPUs (AMD EPYC).", "Together these used 14 vCPU-minutes."]}}